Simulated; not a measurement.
{"formula": "CsCdF3", "space_group": "Pm-3m", "property": "lattice thermal conductivity", "of": {"temperature_K": 600}, "method": {"name": "the phonons' Boltzmann equation with three-phonon, four-phonon and isotope scattering, and wave-like tunnelling between branches, on forces from r²SCAN", "program": "The DFT code, phono3py 4.13 and FourPhonon 1.3, with our own scripts for the force constants", "known_error": "In our tests near 300 K, some in PBEsol, crystals that were too anharmonic for this method or had imaginary modes came out at 0.3 to 4 times the measured value."}, "notes": ["The crystal is taken as perfectly ordered, and any mixing of its elements on one kind of site, as in a solid solution, would usually lower the conductivity, and greatly if their masses differ widely.", "Wavevectors q are in the reciprocal axes of the conventional cell.", "The remaining notes are on the crystal's structure and ground state.", "The gap of a halide in r²SCAN is typically 25 to 35% too narrow, by our tests."], "caution": "Some of these results are doubtful; see the notes after them.", "structure": {"cell": {"a": 4.476}, "sites": [["Cs", "1a", 0, 0, 0], ["Cd", "1b", 0.5, 0.5, 0.5], ["F", "3c", 0, 0.5, 0.5]], "relaxed_in": "r²SCAN", "starting_structure": "a calculated one from the Materials Project"}, "values": {"conductivity_W_per_m_K": null}, "ground_state": {"method": "r²SCAN", "program": "dft", "energy_above_hull_meV_per_atom": 0, "magnetic_order": "none"}, "notes_on_the_results": {"notes": ["The conductivity isn't settled, since in displacements as large as thermal motion's at 600 K the cubic forces are 37.6% of the harmonic ones, and we trust force constants of the lattice at rest only up to 30%. The fitted force constants give no imaginary phonon.", "Its phonons' widths are on average 15.1% of their frequencies, counting none as over 100%, where we trust this perturbation theory only up to 8%. Without four-phonon scattering, whose calculated rates are unsure once they are so high, the mean width would be 8.8%. The solution itself came to 1.03 W/(m K), as a mean over directions. That and the figures below may be far off, and count as no values. In our tests, crystals that were too anharmonic mostly came out at 0.4 to 0.9 times their measured conductivities, but CuI at 4 times. The force constants were fitted to the forces in 74 randomly displaced supercells, with Born charges found by perturbation theory with r²SCAN.", "The heat capacity is 2.26 MJ/(m³ K). In displacements as large as classical thermal motion's, the cubic forces are 38% of the harmonic ones. The strongest bonds set that figure, which says little of a loosely held atom. Over all the modes, most of which carry little heat, the phonons' widths are on average 15.1% of their frequencies, and would be 8.8% without four-phonon scattering. Four-phonon collisions make 27% of the scattering of those that carry the heat.", "Half of the heat is carried by phonons below 63 cm⁻¹, and nine tenths below 194, in a spectrum that reaches 469 and whose widest gap runs from 242 to 281. Half is carried by free paths of over 2.2 nm, in modes that hold 3.3% of the heat capacity. Half is carried by phonons that are faster than 2.1 km/s, and half by those that live longer than 1.3 ps. These medians follow whichever modes still carry the heat, so more scattering can raise them.", "By frequency, in steps of 50 cm⁻¹ from zero, the shares of the heat are 40, 31, 15, 4, 1, 0 and 5%, with 3% above 350. By branch, counted from the lowest at each wavevector, the first 6 carry 18, 16, 18, 14, 8 and 5%, and the other 9 together 21%.", "These are the 8 modes with the largest shares of the heat on this mesh of 2,197 wavevectors, each with its number of equivalent wavevectors, its frequency, speed and lifetime, and their joint share: branch 3 at q = (1/13, 0, 0), ×6, 25 cm⁻¹, 4.2 km/s, 9.1 ps, 4.9%; branch 3 at q = (1/13, 1/13, 0), ×12, 33 cm⁻¹, 3.9 km/s, 5.8 ps, 4.7%; branch 1 at q = (1/13, 0, 0), ×6, 12 cm⁻¹, 2.0 km/s, 23 ps, 2.8%; branch 2 at q = (1/13, 0, 0), ×6, 12 cm⁻¹, 2.0 km/s, 23 ps, 2.8%; branch 1 at q = (1/13, 1/13, 0), ×12, 16 cm⁻¹, 2.0 km/s, 12 ps, 2.5%; branch 2 at q = (1/13, 1/13, 0), ×12, 21 cm⁻¹, 2.4 km/s, 6.4 ps, 1.9%; branch 3 at q = (2/13, 1/13, 0), ×24, 51 cm⁻¹, 3.2 km/s, 2.3 ps, 1.9%; branch 3 at q = (1/13, 1/13, 1/13), ×8, 40 cm⁻¹, 3.7 km/s, 4.2 ps, 1.8%. The modes nearest Γ also stand for the longer waves that the mesh misses, so their shares, and those of the lowest frequencies, depend on the mesh. The four-phonon rates are sampled at random, so the lifetime and share of a mode that is scattered mostly that way can be far off.", "It would be 38% higher without four-phonon scattering, the same with one isotope of each element, and the same by relaxation times. Tunnelling between modes gives 27% of it, or 0.28 W/(m K), which is left out of the shares of the heat above. Our own correction for the longest sound waves, which phono3py's mesh samples poorly, gives 6% of the conductivity. In grains of 100 nm, whose walls scatter every phonon, it is 0.97 W/(m K), or 94% as much. That includes 0.28 W/(m K) of tunnelling, which was calculated again with the walls' scattering added to the modes' widths. Of the heat in those grains, tunnelling aside, half is carried below 82 cm⁻¹ and nine tenths below 222, and the lowest three branches carry 49%. Tunnelling isn't calculated again for the mean values without four-phonon scattering and with one isotope of each element, but is held at 0.28 W/(m K).", "By the fitted force constants, the lowest optical mode at Γ is 85 cm⁻¹, with 55% of its kinetic energy on Cs and 37% on Cd; and the lowest mode of the waves that double the cell, at X, is 61 cm⁻¹, moving the atoms mostly across the wavevector, with 98% of its kinetic energy on Cs. A mode can be low because its atoms are heavy, so these shares needn't show which atom is held most loosely.", "At 600 K its phonons are strongly damped. Heat then also shifts their frequencies, which is left out, and can change the value by a third or more.", "A separate calculation of its harmonic spectrum, by frozen waves, found no imaginary mode at its own wavevectors."]}, "run_times": {"this_property": ["Drawing of randomly displaced supercells: 1 s on 4 vCPUs (AMD EPYC).", "r²SCAN single point, 76 runs: from 6 s (20 atoms, 2×2×2 k-mesh) to 28 s (25 atoms, 12 k-points) on 4 vCPUs, summing to 17 min.", "r²SCAN single point, 2 runs (30 atoms, 18 k-points): 9 to 10 s each on 16 vCPUs (AMD EPYC).", "r²SCAN DFPT permittivity and Born charges with their ground state (5 atoms, 5×5×5 k-mesh, further k-points of its own for the field's response): 12 s on 4 vCPUs (AMD EPYC).", "phono3py and FourPhonon, phonon Boltzmann transport with three-phonon scattering and randomly sampled four-phonon processes, after a fit of force constants to given forces (5 atoms, 2,197 three-phonon q-points): 81 s on 16 vCPUs (AMD EPYC).", "Together these used 94 vCPU-minutes."]}}